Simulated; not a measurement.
{"formula": "MgMn5Ti(PO4)6", "space_group": "P1", "property": "effective masses", "method": {"name": "r²SCAN+U without spin–orbit coupling or phonons, as the bare bands' conductivity masses, averaged over each edge's carriers at 300 K", "program": "The DFT code and BoltzTraP2 26.3.1"}, "notes": ["A carrier's mass is the harmonic mean over directions.", "The distance to the next band is the least at one k-point, among the states within 0.1 eV of the edge.", "A density-of-states mass is that of one band with both spins which would hold as many carriers.", "The moments are held in their order, which a real crystal may have lost at 300 K. Another order, even of nearly the same energy, can halve or double a heavy mass.", "Values are capped at 50 mₑ. A heavier mass is only rough, and the interpolation's noise can make it far too light.", "These masses can depend strongly on the U, and with the same U two codes differed by a quarter in one of our tests. Real carriers in such a crystal may hop as small polarons, which are left out.", "Coordinates of k are in the reciprocal axes of the conventional cell.", "The remaining notes are on the crystal's structure and ground state.", "In our tests on oxides of divalent Mn or Ni, the gap in r²SCAN with a U was mostly too narrow, by up to 1.8 eV.", "r²SCAN+U can choose the wrong magnetic order, or give one to a crystal that really has none."], "caution": "Some of these results are doubtful; see the notes after them.", "structure": {"cell": {"a": 8.461, "b": 8.688, "c": 8.696, "alpha": 60.55, "beta": 59.08, "gamma": 62.25}, "sites": [["Mg", "1a", 0.0022, 0.002, -0.0014], ["Mn", "1a", 0.2102, 0.9625, 0.2299], ["Mn", "1a", 0.262, 0.5867, 0.8907], ["Mn", "1a", 0.3214, 0.2861, 0.4979], ["Mn", "1a", 0.7524, 0.138, 0.3749], ["Mn", "1a", 0.8007, 0.7804, 0.0148], ["Ti", "1a", 0.6885, 0.4967, 0.7118], ["P", "1a", 0.0043, 0.3936, 0.8866], ["P", "1a", -0.0075, 0.1019, 0.6124], ["P", "1a", 0.4872, 0.8823, 0.822], ["P", "1a", 0.4916, 0.5834, 0.4236], ["P", "1a", 0.5236, 0.1782, 0.1189], ["P", "1a", 1.0024, 0.6789, 0.3076], ["O", "1a", 0.0265, 0.5273, 0.9358], ["O", "1a", -0.0128, 0.919, 0.7864], ["O", "1a", 0.1817, 0.53, 0.3277], ["O", "1a", 0.1893, 0.3302, 0.7326], ["O", "1a", 0.1817, 0.1285, 0.5609], ["O", "1a", 0.2799, 0.9434, 0.9565], ["O", "1a", 0.3032, 0.7202, 0.4143], ["O", "1a", 0.3598, 0.1218, 0.1617], ["O", "1a", 0.4916, 0.7155, 0.7938], ["O", "1a", 0.492, 0.5454, 0.6192], ["O", "1a", 0.5097, 0.3722, 0.961], ["O", "1a", 0.5195, 0.3938, 0.4229], ["O", "1a", 0.539, 0.0322, 0.6307], ["O", "1a", 0.5165, 0.2004, 0.2887], ["O", "1a", 0.6268, 0.8231, 0.9163], ["O", "1a", 0.6687, 0.6441, 0.2611], ["O", "1a", 0.7209, 0.0407, 0.0596], ["O", "1a", 0.8198, 0.629, 0.4656], ["O", "1a", 0.8381, 0.4929, 0.8138], ["O", "1a", 0.8265, 0.2626, 0.6781], ["O", "1a", 0.9767, 0.8748, 0.29], ["O", "1a", 0.9743, 0.0907, 0.4532], ["O", "1a", 0.9526, 0.2241, 0.062], ["O", "1a", 1.0101, 0.7168, 0.1053]], "relaxed_in": "r²SCAN+U (U = 1.7 eV on Mn and 1.4 eV on Ti)", "starting_structure": "a calculated one from the Materials Project"}, "values": {"electron_mass_mₑ": 3.7, "electron_masses_by_direction_mₑ": {"at 5° from [11−1]": 1.6, "at 17° from [101]": 6.9, "at 22° from [1−10]": 18}, "electron_density_of_states_mass_mₑ": 3.1, "effective_density_of_conduction_states_at_300_K_per_cm3": 1.4e+20, "conduction_bottom_at": "zone-boundary point k = (0.5, 0, 0.5)", "distance_to_the_next_conduction_band_of_its_spin_eV": 0.64, "distance_to_the_conduction_bottom_of_the_other_spin_eV": 1.72, "hole_mass_mₑ": 30, "hole_masses_by_direction_mₑ": {"along [11−1]": 11, "at 16° from [1−11]": "over 50", "at 15° from [1−1−1]": "over 50"}, "hole_density_of_states_mass_mₑ": 12, "effective_density_of_valence_states_at_300_K_per_cm3": 1e+21, "valence_top_at": "zone-boundary point k = (0.5, 0, 0)", "distance_to_the_next_valence_band_of_its_spin_eV": 0.48, "distance_to_the_valence_top_of_the_other_spin_eV": 0.7}, "ground_state": {"method": "r²SCAN+U", "program": "dft", "energy_above_hull_meV_per_atom": 43, "magnetic_order": "ferrimagnetic", "kind_of_order_is_decided_in_this_method": false}, "notes_on_the_results": {"notes": ["Holes, whose edge lies at the zone-boundary point k = (0.5, 0, 0): 11.3 mₑ along [11−1], 170 at 16° from [1−11] and 230 at 15° from [1−1−1], with a harmonic mean of 30.3. Their density-of-states mass, that of one band with both spins which would hold as many carriers as all their valleys do, is 11.7 mₑ. At the edge's own wavevector, the next band of its spin lies 0.54 eV lower. Among the states within 0.1 eV of the edge, that vertical distance falls to about 0.48 eV. The other spin's edge lies about 0.70 eV lower.", "The gap of these bands, 0.31 eV, is well under HSE06's, 1.63, but HSE06 can overstate the gaps of such compounds, so either may be the nearer.", "The real crystal may be a metal, without these band edges.", "The remaining notes are on the crystal's structure and ground state.", "The crystal's relaxation moved far from the starting structure.", "The magnetic order is undecided, since the lowest states are too close to rank with confidence."], "on_the_method": {"known_error": "We have no test on magnets or on bands as narrow as its electrons' and holes', whose masses depend strongly on the functional and the U, and whose real carriers often hop as small polarons."}}, "run_times": {"this_property": ["r²SCAN+U single point with band energies, 6 runs (37 atoms, 144 k-points, spin-polarised): from 96 s (bands at 1 k-point) to 8.1 min (bands at 320 k-points) on 16 vCPUs (AMD EPYC), summing to 28 min.", "BoltzTraP2, band interpolation and Boltzmann transport (37 atoms, 2 bands, 592 irreducible k-points): 5 s on 4 vCPUs (AMD EPYC).", "Together these used 7.4 vCPU-hours."]}}